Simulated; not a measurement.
{"formula": "In3S4", "space_group": "Fd-3m", "property": "relaxed structure and formation energy", "method": {"name": "r²SCAN", "program": "dft", "known_error": "On compounds other than oxides and halides in our tests, it missed measured formation enthalpies by 0.06 eV per atom and volumes by 1.6% on average."}, "notes": ["A learned potential took the relaxation's first steps, and DFT finished it. No distortion of lower symmetry was looked for, except any that an order of spins or orbitals brings, so the crystal may be unstable against one.", "The hull is built from a list of measured and predicted phases of these elements, in the same method. Most of those were relaxed by a learned potential and then loosely by DFT, which in a few left the potential's cell as it was.", "The states at the Fermi level are averaged over about 0.1 eV.", "A label such as In1 counts that element's sites, in the structure's order.", "The formation energy is relative to tetragonal In and orthorhombic S₈.", "A real form can lie above another if it is made at high pressure or temperature. DFT can also misrank two forms, as r²SCAN puts rutile above anatase, and hcp Co above bcc."], "caution": "Some of these results are doubtful; see the notes after them.", "structure": {"origin_choice": 2, "cell": {"a": 11.048}, "sites": [["In", "8a", 0.125, 0.125, 0.125], ["In", "16d", 0.5, 0.5, 0.5], ["S", "32e", 0.2584, 0.2584, 0.2584]], "relaxed_in": "r²SCAN", "before_relaxation": {"source": "a calculated one from the Materials Project", "space_group": "Fd-3m", "origin_choice": 2, "cell": {"a": 11.057}, "sites": [["In", "8a", 0.125, 0.125, 0.125], ["In", "16d", 0.5, 0.5, 0.5], ["S", "32e", 0.2586, 0.2586, 0.2586]]}}, "values": {"formation_energy_eV_per_atom": -0.676, "energy_above_hull_meV_per_atom": 74, "cohesive_energy_eV_per_atom": 3.39, "band_gap_eV": 0.0, "states_at_fermi_level_per_eV_per_atom": 0.32, "unenhanced_sommerfeld_coefficient_mJ_per_K2_per_mol_of_atoms": 0.75, "density_g_per_cm3": 4.66, "volume_Å3_per_atom": 24.08, "magnetic_order": "none", "dimensions_of_bonding": 3, "is_polar": false, "nearest_neighbours_Å": {"In–S": 2.55}, "neighbours": {"In1": "4 S at 2.55 Å [InS₄ tetrahedron]", "In2": "6 S at 2.67 Å [InS₆ octahedron, angles 86 to 94°]", "S": "4 In (1 at 2.55 and 3 at 2.67 Å)"}, "shortest_distances_of_other_pairs_Å": {"In–In": 3.91}, "lowest_mixture_of_other_formulas": [{"formula": "In2S3", "space_group": "I4_1/amd", "share_of_atoms": 0.714, "formation_energy_eV_per_atom": -0.767, "structure_is_from": "the Materials Project"}, {"formula": "InS", "space_group": "P6_3/mmc", "share_of_atoms": 0.286, "formation_energy_eV_per_atom": -0.707, "structure_is_by_analogy": true}], "energy_above_that_mixture_meV_per_atom": 74}, "measured": ["Measured: volume 22.02 Å³/atom (diffraction)."], "notes_on_the_results": {"notes": ["Another structure of this formula, one from Alexandria in space group R-3m, lies 17 meV per atom below the crystal. That structure has a formation energy of −0.693 eV per atom and 22.9 Å³ per atom, and is listed with 7 atoms in its primitive cell. On its own mesh of k-points, that structure's gap is zero in r²SCAN.", "The InS in the mixture lies 5 meV per atom below a measured form, which is in space group Pnnm (COD 1540925).", "The relaxed crystal is itself among the listed phases, one from the Materials Project, and the Materials Project or the COD lists a sample in its space group.", "No moments survive from a start with parallel spins."]}, "run_times": {"relaxation_and_ground_state": ["r²SCAN single point, 4 runs (14 atoms): from 4 s (5×5×5 k-mesh, light settings) to 11 s (5×5×5 k-mesh, spin-polarised, light settings) on 4 vCPUs (AMD EPYC), summing to 36 s.", "r²SCAN relaxation (14 atoms, 5×5×5 k-mesh, 4 steps): 9 s on 16 vCPUs (AMD EPYC).", "r²SCAN single point with band energies (14 atoms, 5×5×5 k-mesh, bands at 47 k-points): 7 s on 16 vCPUs (AMD EPYC).", "Together these used 6.7 vCPU-minutes."]}}